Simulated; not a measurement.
{"formula": "Nb3Rh2Pt3", "space_group": "Pmmm", "property": "relaxed structure and formation energy", "method": {"name": "r²SCAN", "program": "dft", "known_error": "On alloys and other crystals with few anions or none in our tests, it missed measured formation enthalpies by 0.05 eV per atom and volumes by 1.5% on average. Its competing phases and elements may have used any of our builds. Put on one zero, their energies agreed within 0.13 meV per atom in nine of ten, but about one magnetic run in fifty ended in another state."}, "notes": ["A learned potential took the relaxation's first steps, and DFT finished it. No distortion of lower symmetry was looked for, except any that an order of spins or orbitals brings, so the crystal may be unstable against one.", "The values with spin–orbit coupling rest on a further run, with no atom moved. All the others leave it out.", "The hull is built from a list of measured and predicted phases of these elements, in the same method. Most of those were relaxed by a learned potential and then loosely by DFT, which in a few left the potential's cell as it was.", "In our tests the cohesive energies of 22 transition metals missed by 0.4 eV per atom on average, and a compound carries its elements' errors in proportion.", "The states at the Fermi level are averaged over about 0.1 eV.", "A label such as Nb1 counts that element's sites, in the structure's order.", "The formation energy is relative to bcc Nb, fcc Rh and fcc Pt.", "Our list of phases has no other structure of this formula, so none was compared."], "values": {"formation_energy_eV_per_atom": -0.622, "energy_above_hull_meV_per_atom": 60, "cohesive_energy_eV_per_atom": 6.52, "band_gap_eV": 0.0, "states_at_fermi_level_per_eV_per_atom": 0.64, "unenhanced_sommerfeld_coefficient_mJ_per_K2_per_mol_of_atoms": 1.52, "density_g_per_cm3": 14.27, "volume_Å3_per_atom": 15.56, "magnetic_order": "none", "formation_energy_with_spin_orbit_eV_per_atom": -0.617, "band_gap_with_spin_orbit_eV": 0.0, "states_at_fermi_level_with_spin_orbit_per_eV_per_atom": 0.64, "dimensions_of_bonding": 3, "is_polar": false, "nearest_neighbours_Å": {"Nb–Pt": 2.78, "Nb–Rh": 2.78, "Pt–Pt": 2.78}, "neighbours": {"Nb1": "4 Pt at 2.78 Å, 4 Nb at 2.81 Å and 4 Rh at 2.83 Å [cuboctahedron]", "Nb2": "4 Rh at 2.78 Å, 6 Pt (2 at 2.80, 2 at 2.81 and 2 at 2.83 Å) and 2 Nb at 2.81 Å [cuboctahedron]", "Rh": "6 Nb (4 at 2.78 and 2 at 2.83 Å) and 6 Pt (2 at 2.79 and 4 at 2.81 Å) [cuboctahedron]", "Pt1": "4 Pt at 2.78 Å, 4 Nb at 2.80 Å and 4 Rh at 2.81 Å [cuboctahedron]", "Pt2": "8 Nb (4 at 2.78 and 4 at 2.83 Å) and 4 Rh at 2.81 Å [cuboctahedron]", "Pt3": "4 Pt at 2.78 Å, 4 Rh at 2.79 Å and 4 Nb at 2.81 Å [cuboctahedron]"}, "shortest_distances_of_other_pairs_Å": {"Rh–Rh": 3.91}, "lowest_mixture_of_other_formulas": [{"formula": "NbPt", "space_group": "P4/mmm", "share_of_atoms": 0.417, "formation_energy_eV_per_atom": -0.71, "structure_is_by_analogy": true}, {"formula": "NbRh3", "space_group": "P6_3/mmc", "share_of_atoms": 0.333, "formation_energy_eV_per_atom": -0.582, "structure_is_from": "the Materials Project"}, {"formula": "NbPt2", "space_group": "Immm", "share_of_atoms": 0.25, "formation_energy_eV_per_atom": -0.77, "structure_is_from": "the Materials Project"}], "energy_above_that_mixture_meV_per_atom": 60}, "structure": {"cell": {"a": 3.912, "b": 3.961, "c": 8.035}, "sites": [["Nb", "1a", 0, 0, 0], ["Nb", "2s", 0.5, 0, 0.2514], ["Rh", "2r", 0, 0.5, 0.2519], ["Pt", "1c", 0, 0, 0.5], ["Pt", "1f", 0.5, 0.5, 0], ["Pt", "1h", 0.5, 0.5, 0.5]], "relaxed_in": "r²SCAN", "before_relaxation": {"source": "a calculated one from the Alexandria database", "space_group": "Pmmm", "cell": {"a": 3.95, "b": 3.996, "c": 8.082}, "sites": [["Nb", "1a", 0, 0, 0], ["Nb", "2s", 0.5, 0, 0.2513], ["Rh", "2r", 0, 0.5, 0.2514], ["Pt", "1c", 0, 0, 0.5], ["Pt", "1f", 0.5, 0.5, 0], ["Pt", "1h", 0.5, 0.5, 0.5]]}}, "notes_on_the_results": {"notes": ["No lower state came from starting with parallel or opposed spins."]}, "run_times": {"relaxation_and_ground_state": ["The learned potential PET-MAD, first guess at the structure, which DFT may not use (8 atoms): 11 s on 4 vCPUs (AMD EPYC).", "r²SCAN single point, 10 runs (8 atoms): from 10 s to 36 s (both of those: 294 k-points, spin-polarised, light settings) on 4 vCPUs, summing to 3.2 min.", "r²SCAN single point, 4 runs (16 atoms, 160 k-points, spin-polarised, light settings): 8 to 10 s each on 16 vCPUs (AMD EPYC), summing to 34 s.", "r²SCAN relaxation (8 atoms, 294 k-points, 5 steps): 9 s on 16 vCPUs (AMD EPYC).", "r²SCAN single point with band energies (8 atoms, 392 k-points, bands at 296 k-points): 6 s on 16 vCPUs (AMD EPYC).", "r²SCAN single point with density of states (8 atoms, 144 k-points, 1,152-point k-mesh for the density of states): 42 s on 4 vCPUs (Intel Xeon).", "r²SCAN+SOC single point with density of states (8 atoms, 144 k-points, 1,152-point k-mesh for the density of states): 35 s on 16 vCPUs (Intel Xeon).", "Together these used 39 vCPU-minutes."]}}